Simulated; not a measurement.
{"formula": "Tl2MgVF6", "space_group": "Fm-3m", "property": "Bader charges", "method": {"name": "r²SCAN+U (U = 1 eV on V), with Bader's analysis of the density", "program": "our DFT code", "known_error": "In our tests on over 100 crystals, our DFT code's and VASP's mean charges of an element differed by 0.01 e in the median, and by about 0.3 e at most, in perchlorates, where our DFT code's match a calculation with all the electrons."}, "notes": ["A Bader charge is not an oxidation state: in a salt it's usually smaller, and in an alloy it also counts how the atoms share the space.", "Our own script averages the atoms' charges, and gives any maximum of the density on a bond between two like atoms of a non-metal or metalloid to those atoms.", "The values leave out spin–orbit coupling.", "The remaining notes are on the crystal's structure and ground state.", "In our tests on five chlorides and bromides, the gap in r²SCAN with a U was up to 1.5 eV too narrow. We have tested no fluoride, whose gap may be several eV too narrow.", "With spin–orbit coupling a gap in r²SCAN+U is usually too narrow, so it needn't be nearer the real one than the gap without.", "r²SCAN+U can choose the wrong magnetic order, or give one to a crystal that really has none."], "caution": "The crystal's structure or ground state is in some doubt; see the notes after the results.", "structure": {"cell": {"a": 8.264}, "sites": [["Tl", "8c", 0.25, 0.25, 0.25], ["Mg", "4a", 0, 0, 0], ["V", "4b", 0.5, 0.5, 0.5], ["F", "24e", 0.244, 0, 0]], "relaxed_in": "r²SCAN+U (U = 1 eV on V)", "starting_structure": "a calculated one from the Alexandria database"}, "values": {"mean_charges_e": {"Tl": 0.87, "Mg": 1.8, "V": 1.63, "F": -0.86}, "mean_basin_volumes_Å3": {"Tl": 24.0, "Mg": 4.6, "V": 10.2, "F": 13.1}}, "ground_state": {"method": "r²SCAN+U", "program": "our DFT code", "energy_above_hull_meV_per_atom": 3, "magnetic_order": "ferromagnetic", "kind_of_order_is_decided_in_this_method": false}, "notes_on_the_results": {"notes": ["The remaining notes are on the crystal's structure and ground state.", "The magnetic order is undecided, since the lowest states are too close to rank with confidence.", "The gap depends on the order: in r²SCAN+U and on the same k-points, another state, with opposed spins and no net moment, has a gap that is 0.07 eV wider."]}, "run_times": {"this_property": ["Our DFT code, r²SCAN+U single point with Bader charges (10 atoms, 8×8×8 k-mesh, spin-polarised): 37 s on 4 vCPUs (Intel Xeon)."]}}